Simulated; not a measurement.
{"what": "The passage of one Ag atom through monolayer 1H-WSe₂ with two Se vacancies, one in each face and as close as they can be.", "series": ["Metals through monolayer 1H-WSe₂ with two Se vacancies, one in each face and as close as they can be (the metal changes)", "Ag through openings in monolayer 1H-WSe₂ (the opening changes)", "Ag through sheets with two chalcogen vacancies, one in each face and as close as they can be (the sheet changes)"], "method": "Plane-wave PAW DFT in our DFT code, with a smooth cutoff about 450 eV, Gaussian smearing of 0.01 eV, a dipole correction and a search for lower electronic states at each minimum and top. Structures, and every value that names no other method, are from r²SCAN+rVV10 on Γ alone, at its own lattice constant. The values of HSE06+rVV10, rev-vdW-DF2, RPBE are single points at those structures, and not their own minima or saddles. HSE06's rVV10 has our DFT code's own fitted damping. RPBE has no dispersion. Each value under energies includes the change that r²SCAN+rVV10 gave on a Γ-centred 3×3 k-mesh. The periodic cell is neutral, with one guest, and the sheet free-standing, with no substrate, metal film or field. Energies are static, with no zero-point or thermal terms, and with collinear spin and no spin–orbit coupling.", "search": "The learned potential PET-MAD-S 1.6 proposed the structures: it dropped the atom on up to ten spots of each face (or of one, where they're alike) and put it at 16 random places in the sheet, all within 2.5 Å of the defect's middle, and relaxed 13 ways through, of which 3 had their minima relaxed in DFT. The minima and tops given here were then relaxed in r²SCAN+rVV10, with every atom free and the cell fixed, the tops by a climbing elastic band. The atom was also dropped into the widest channel in r²SCAN+rVV10 itself. The path is the lowest over all those hops, which may be joined through copies by symmetry. Hops that looked far lower than the highest weren't climbed. No path was tried on which the atom stays behind in place of one of the sheet's, so a lower route may exist.", "lab_check": "The barriers are unchecked, as we found no measured one for a metal's passage through a known opening. Against related measurements, mostly on supported sheets or bulk crystals, r²SCAN+rVV10 missed two of our marks. Taking a top under the free atom's energy plus 0.3 eV as passable, it gave 4 of 5 reported outcomes (3 of them inferred with DFT's help), but not the only one that was blocked, Au at bilayer silica. For K on graphene it gave a binding 46% (0.46 eV) stronger, and a height just over 7% lower, than those on graphite, against marks of 25% and 7%. It met our marks on 6 bond lengths in graphene's holes (1.2% off on average; 4 are EXAFS fits of N-doped carbon powders) and on adatoms' sites and magnetism (5 of 6 right, but not Co's site).", "known_errors": "The search can miss a lower path or minimum. A second one, with other random starts and twice the effort, moved 5 of 58 random cases' barriers by over 0.1 eV: one down by 0.4 eV (53%), and four up by 8 to 14%. Another learned potential led DFT to a barrier over 0.1 eV lower in 2 of 27 (by 4 to 5%), and to such a deeper minimum in 1 of 28 (by 7% of its binding). Cells about twice as large moved 10 barriers by 0.05 eV on average (1.5% of their mean, but 45% of the smallest), and their binding energies by up to 7%, though the cases that depend most on the k-mesh weren't among them. In 4 cases VASP, on the same structures, differed by up to 0.02 eV in the barrier (at most 8%) and up to 0.13 eV in the binding energy (29% of that one).", "definitions": "A minimum counts if the guest has pulled none of the sheet's atoms from its place and lies within 3.3 Å of the defect's axis, or else only where no other was found. A landing is the lowest such one that an atom dropped from that side relaxed into, which can lie within the sheet, or at which the proposed paths stopped at over 2.2 Å from the middle on that side, if the way from there has the same top. A barrier is the path's top over that landing, so it leaves out the energy to get away again afterwards. The binding energy is the free atom's and the empty sheet's, less that of the deepest minimum that counts, which needn't lie on the path. A height is over the sheet's middle plane, as that lies about the atom. The solid metal is fcc Ag.", "empty_sheet": {"cell": "W27Se52", "unstrained_lattice_constant_A": 3.299, "faces_are_alike": true, "widest_straight_channel_radius_to_the_nuclei_A": 1.79, "cell_moment_muB": {"r²SCAN+rVV10": 0.0, "HSE06+rVV10": 0.0, "rev-vdW-DF2": 0.0, "RPBE": 0.0}, "highest_filled_and_lowest_empty_level_from_the_upper_vacuum_eV": {"r²SCAN+rVV10": [-5.39, -4.09], "HSE06+rVV10": [-5.62, -3.93]}, "about": "This is the lowest form that was found from starts near the plain cut. One whose atoms have hopped to other sites could be lower.", "largest_move_as_the_opening_relaxed_A": 0.29}, "free_atom_moment_muB": {"r²SCAN+rVV10": 1.0, "HSE06+rVV10": 1.0, "rev-vdW-DF2": 1.0, "RPBE": 1.0}, "energies": {"barrier_from_above_eV": {"r²SCAN+rVV10": 3.2, "HSE06+rVV10": 3.15, "rev-vdW-DF2": 3.21, "RPBE": 3.58}, "binding_energy_eV": {"r²SCAN+rVV10": 2.24, "HSE06+rVV10": 2.24, "rev-vdW-DF2": 1.86, "RPBE": 1.09}, "top_over_the_free_atom_eV": {"r²SCAN+rVV10": 0.97, "HSE06+rVV10": 0.91, "rev-vdW-DF2": 1.35, "RPBE": 2.49}, "deepest_minimum_over_the_solid_metal_eV": {"r²SCAN+rVV10": 0.93}, "top_over_the_solid_metal_eV": {"r²SCAN+rVV10": 4.13}, "deepest_minimum_over_an_adatom_on_the_perfect_sheet_eV": {"r²SCAN+rVV10": -1.53, "HSE06+rVV10": -1.64, "rev-vdW-DF2": -1.28, "RPBE": -1.02}, "top_over_an_adatom_on_the_perfect_sheet_eV": {"r²SCAN+rVV10": 1.67, "HSE06+rVV10": 1.51, "rev-vdW-DF2": 1.93, "RPBE": 2.56}}, "agreement": {"barrier_from_above": "The 4 functionals span 0.43 eV (13% of r²SCAN+rVV10's value), and agree on the sign.", "binding_energy": "The 4 functionals span 1.15 eV (51% of r²SCAN+rVV10's value), and agree on the sign.", "top_over_the_free_atom": "The 4 functionals span 1.58 eV (163% of r²SCAN+rVV10's value), and agree on the sign."}, "rates": {"about": "log₁₀ of the passages a second of an atom at the upper landing, by Arrhenius's law with an assumed, and not calculated, attempt frequency of 10¹³ per second. It leaves out getting away on the far side, and the atom's leaving by easier ways.", "at_100_C": {"r²SCAN+rVV10": -30.2, "HSE06+rVV10": -29.5, "rev-vdW-DF2": -30.4, "RPBE": -35.4, "spread_in_decades": 5.8}, "at_400_C": {"r²SCAN+rVV10": -11.0, "HSE06+rVV10": -10.6, "rev-vdW-DF2": -11.0, "RPBE": -13.8, "spread_in_decades": 3.2}}, "landing_from_above": {"height_A": 2.26, "nearest_neighbours_A": {"W": [2.79, 2.82, 2.82]}, "guest_hirshfeld_moment_muB": 0.03, "guest_bader_charge_e": 0.12, "largest_move_of_a_sheet_atom_A": 0.13, "cell_moment_muB": {"r²SCAN+rVV10": 1.0, "HSE06+rVV10": 1.0, "rev-vdW-DF2": 1.0, "RPBE": 1.0}, "highest_filled_and_lowest_empty_level_from_the_upper_vacuum_eV": {"r²SCAN+rVV10": [-4.42, -3.98], "HSE06+rVV10": [-4.7, -3.83]}}, "top_of_the_path": {"height_A": 0.0, "nearest_neighbours_A": {"W": [2.54, 2.58, 2.59]}, "guest_hirshfeld_moment_muB": 0.04, "guest_bader_charge_e": -0.24, "sheet_bonds_opened": ["W–W from 2.80 to 4.96 Å", "W–W from 2.80 to 4.86 Å"], "sheet_bonds_made": ["Se–W from 4.40 to 2.67 Å", "Se–W from 4.40 to 2.67 Å"], "largest_move_of_a_sheet_atom_A": 1.84, "cell_moment_muB": {"r²SCAN+rVV10": 1.0, "HSE06+rVV10": 1.0, "rev-vdW-DF2": 1.0, "RPBE": 1.0}, "highest_filled_and_lowest_empty_level_from_the_upper_vacuum_eV": {"r²SCAN+rVV10": [-4.79, -4.39], "HSE06+rVV10": [-5.02, -4.27]}, "energy_of_bending_the_sheet_alone_eV": 4.03}, "path": {"about": "From above to below, in r²SCAN+rVV10, without the finer mesh. Energies count from the landing from above, and the images' include the smearing's entropy.", "steps": [{"minimum_eV": 0.0, "height_A": 2.26, "nearest_neighbours_A": {"W": [2.79, 2.82, 2.82]}}, {"hop": "climbed", "top_eV": 3.14, "images_height_A": [2.26, 1.93, 1.45, 1.08, 0.0, -1.09, -1.46, -1.93, -2.26], "images_eV": [0.0, 1.04, 2.61, 2.36, 3.14, 2.36, 2.61, 1.04, 0.0], "images_cell_moment_muB": [1.0, 1.0, 1.0, 1.0, 1.0, 1.0, 1.0, 1.0, 1.0], "its_dips_relaxed": [{"minimum_eV": 2.35, "height_A": 1.17, "nearest_neighbours_A": {"W": [2.68, 2.68, 2.71], "Se": [2.85, 2.85]}}, {"minimum_eV": 2.35, "height_A": -1.17, "nearest_neighbours_A": {"W": [2.68, 2.68, 2.71], "Se": [2.84, 2.85]}}]}, {"minimum_eV": 0.0, "height_A": -2.26, "nearest_neighbours_A": {"W": [2.79, 2.82, 2.82]}}], "crosses_this_far_from_the_axis_A": 0.9, "higher_paths_tops_eV": [3.98, 3.98]}, "structures": {"about": "Cartesian positions in Å, from r²SCAN+rVV10, of the guest and of 24 of the sheet's atoms about its way.", "cell": [[14.846, 8.572, 0.0], [-14.846, 8.572, 0.0], [0.0, 0.0, 17.0]], "empty": ["W 3.25 -1.87 0.00", "W 1.40 0.81 0.00", "Se 3.16 0.02 1.65", "Se 3.16 0.02 -1.65", "W 4.89 0.95 0.00", "W -1.40 0.81 0.00", "W -3.27 3.76 0.00", "Se -1.59 2.73 1.65", "Se -1.59 2.73 -1.65", "W 0.00 3.75 0.00", "Se 1.59 2.73 1.65", "Se 1.59 2.73 -1.65", "W 3.27 3.76 0.00", "Se 4.93 2.85 1.66", "Se 4.93 2.85 -1.66", "W -3.25 -1.87 0.00", "Se -1.56 -2.74 1.65", "Se -1.56 -2.74 -1.65", "W 1.62 -4.71 0.00", "W 0.00 -1.62 0.00", "Se 1.56 -2.74 1.65", "Se 1.56 -2.74 -1.65", "Se -3.16 0.02 1.65", "Se -3.16 0.02 -1.65"], "landing_from_above": ["Ag 0.00 0.03 2.27", "W 3.28 -1.87 0.01", "W 1.53 0.79 0.02", "Se 3.25 0.01 1.69", "Se 3.21 0.01 -1.66", "W 4.92 0.95 0.00", "W -1.53 0.77 0.02", "W -3.28 3.76 0.00", "Se -1.62 2.74 1.66", "Se -1.60 2.72 -1.63", "W 0.00 3.74 0.01", "Se 1.62 2.75 1.66", "Se 1.61 2.72 -1.64", "W 3.28 3.77 0.00", "Se 4.95 2.85 1.66", "Se 4.94 2.85 -1.67", "W -3.28 -1.87 0.01", "Se -1.60 -2.76 1.67", "Se -1.58 -2.73 -1.64", "W 1.62 -4.70 0.00", "W -0.02 -1.61 0.03", "Se 1.59 -2.75 1.66", "Se 1.57 -2.72 -1.64", "Se -3.25 0.00 1.69", "Se -3.21 0.00 -1.66"], "top_of_the_path": ["Ag 0.76 0.52 0.00", "W 3.26 -1.88 0.00", "W 3.02 1.68 0.00", "Se 3.52 -0.06 1.74", "Se 3.52 -0.06 -1.74", "W 5.32 0.66 0.00", "W -1.83 0.63 0.00", "W -3.27 3.70 0.00", "Se -1.61 2.63 1.63", "Se -1.61 2.63 -1.63", "W -0.05 3.81 0.00", "Se 1.65 2.98 1.69", "Se 1.65 2.98 -1.69", "W 3.21 4.20 0.00", "Se 4.85 2.79 1.58", "Se 4.85 2.79 -1.59", "W -3.41 -1.96 0.00", "Se -1.77 -2.84 1.72", "Se -1.77 -2.84 -1.72", "W 1.58 -4.65 0.00", "W -0.36 -1.81 0.00", "Se 1.47 -2.66 1.63", "Se 1.47 -2.66 -1.63", "Se -3.39 -0.11 1.73", "Se -3.39 -0.11 -1.73"]}, "run_times": ["relaxation with r²SCAN+rVV10 in our DFT code (3 atoms): 8 s on 8 vCPUs (AMD EPYC).", "starting structures, relaxed by the learned potential PET-MAD-S 1.6 (79 atoms): 44 s on 4 vCPUs (AMD EPYC).", "r²SCAN+rVV10 relaxations in our DFT code, with searches for lower electronic states, 19 runs (79 to 80 atoms): 139 to 438 s each on 16 vCPUs (AMD EPYC).", "a search for resting places and paths, by the learned potential PET-MAD-S 1.6 (80 atoms): 913 s on 8 vCPUs (AMD EPYC).", "r²SCAN+rVV10 climbing elastic band in our DFT code, with a search for lower electronic states at its top, 3 runs (80 atoms): 1,945 to 2,372 s each on 16 vCPUs (AMD EPYC, Intel Xeon).", "single points in our DFT code, with searches for lower electronic states, by r²SCAN+rVV10, rev-vdW-DF2, RPBE, 4 runs (1 to 80 atoms): 30 to 987 s each on 16 vCPUs (AMD EPYC, Intel Xeon).", "HSE06+rVV10 single point in our DFT code, started from r²SCAN+rVV10's, with searches for lower electronic states, 3 runs (79 to 80 atoms): 45 to 57 s each on one H200.", "single points in our DFT code, with searches for lower electronic states, by r²SCAN+rVV10 (79 atoms): 1,228 s on 16 vCPUs (AMD EPYC).", "HSE06+rVV10 single point in our DFT code, started from r²SCAN+rVV10's, with searches for lower electronic states (1 atoms): 14 s on one H100.", "r²SCAN+rVV10 relaxation of the solid metal in our DFT code (1 atoms): 7 s on 8 vCPUs (AMD EPYC)."]}